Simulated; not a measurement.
{"formula": "In3Ga2Bi4", "space_group": "C2/m", "property": "relaxed structure and formation energy", "method": {"name": "r²SCAN+rVV10", "program": "dft"}, "notes": ["The values with spin–orbit coupling rest on a further run, with no atom moved. All the others leave it out.", "The hull is built from a list of measured and predicted phases of these elements, in the same method. Most of those were relaxed by a learned potential and then loosely by DFT, which in a few left the potential's cell as it was.", "Without spin–orbit coupling, which lowers free atoms of Tl, Pb, Bi and Po, the cohesive energy is too high.", "The states at the Fermi level are averaged over about 0.1 eV.", "A label such as In1 counts that element's sites, in the structure's order.", "The formation energy is relative to fcc In, α-Ga and rhombohedral Bi.", "Our list of phases has no other structure of this formula, so none was compared."], "structure": {"cell": {"a": 13.457, "b": 4.354, "c": 10.24, "beta": 122.85}, "sites": [["In", "2a", 0, 0, 0], ["In", "4i", 0.3687, 0, 0.3293], ["Ga", "4i", 0.2945, 0, 0.6532], ["Bi", "4i", 0.0707, 0, 0.3607], ["Bi", "4i", 0.3219, 0, 0.9525]], "relaxed_in": "r²SCAN+rVV10", "before_relaxation": {"source": "a calculated one from the Alexandria database", "space_group": "C2/m", "cell": {"a": 13.426, "b": 4.522, "c": 10.22, "beta": 122.78}, "sites": [["In", "2a", 0, 0, 0], ["In", "4i", 0.357, 0, 0.3281], ["Ga", "4i", 0.3018, 0, 0.6537], ["Bi", "4i", 0.064, 0, 0.361], ["Bi", "4i", 0.3248, 0, 0.9641]]}}, "values": {"formation_energy_eV_per_atom": 0.066, "energy_above_hull_meV_per_atom": 92, "cohesive_energy_eV_per_atom": 2.62, "band_gap_eV": 0.0, "states_at_fermi_level_per_eV_per_atom": 0.43, "unenhanced_sommerfeld_coefficient_mJ_per_K2_per_mol_of_atoms": 1.01, "density_g_per_cm3": 8.7, "volume_Å3_per_atom": 28.0, "magnetic_order": "none", "formation_energy_with_spin_orbit_eV_per_atom": 0.065, "band_gap_with_spin_orbit_eV": 0.0, "states_at_fermi_level_with_spin_orbit_per_eV_per_atom": 0.45, "dimensions_of_bonding": 3, "is_polar": false, "nearest_neighbours_Å": {"Ga–Bi": 2.87, "In–Bi": 3.08, "In–Ga": 3.16}, "neighbours": {"In1": "6 Bi (4 at 3.08 and 2 at 3.28 Å) [octahedron, angles 84 to 96°]", "In2": "2 Ga at 3.16 Å, 7 Bi (2 at 3.36, 2 at 3.41 and 3 at 3.56 Å) and 1 In at 3.36 Å", "Ga": "4 Bi (1 at 2.87, 1 at 2.88 and 2 at 2.89 Å) and 2 In at 3.16 Å", "Bi1": "3 Ga (1 at 2.87 and 2 at 2.89 Å) and 5 In (1 at 3.28, 2 at 3.36 and 2 at 3.56 Å)", "Bi2": "1 Ga at 2.88 Å, 5 In (2 at 3.08, 2 at 3.41 and 1 at 3.56 Å) and 2 Bi at 3.39 Å"}, "shortest_distances_of_other_pairs_Å": {"Ga–Ga": 3.46}, "lowest_mixture_of_other_formulas": [{"formula": "InBi", "space_group": "F-43m", "share_of_atoms": 0.667, "formation_energy_eV_per_atom": -0.04, "structure_is_from": "the Materials Project"}, {"formula": "Ga", "share_of_atoms": 0.222}, {"formula": "Bi", "share_of_atoms": 0.111}], "energy_above_that_mixture_meV_per_atom": 92}, "notes_on_the_results": {"notes": ["DFT reaches this structure both by itself and after a learned potential has taken the relaxation's first steps. No distortion of lower symmetry was looked for, except any that an order of spins or orbitals brings, so the crystal may be unstable against one.", "The InBi in the mixture lies 13 meV per atom below a measured form, which is in space group P4/nmm (COD 9008957).", "No moments survive from a start with parallel spins."], "on_the_method": {"known_error": "On compounds with a large volume per atom in our tests, it missed measured formation enthalpies by 0.06 eV per atom and volumes by 1.7% on average. Its competing phases and elements may have used any of our builds. Put on one zero, their energies agreed within 0.13 meV per atom in nine of ten, but about one magnetic run in fifty ended in another state."}}, "run_times": {"relaxation_and_ground_state": ["The learned potential PET-MAD, first guess at the structure, which DFT may not use (9 atoms): 16 s on 4 vCPUs (AMD EPYC).", "r²SCAN+rVV10 single point, 3 runs (9 atoms): from 10 s (144 k-points, light settings) to 14 s (40 k-points, spin-polarised) on 4 vCPUs (AMD EPYC), summing to 37 s.", "r²SCAN+rVV10 single point (9 atoms, 144 k-points, spin-polarised, light settings): 9 s on 16 vCPUs (AMD EPYC).", "r²SCAN+rVV10 relaxation, 7 runs (9 atoms): from 7 s (60 k-points, 2 steps) to 25 s (160 k-points, 11 steps) on 16 vCPUs (AMD EPYC), summing to 2.0 min.", "r²SCAN+rVV10 single point with band energies (9 atoms, 200 k-points, bands at 270 k-points): 14 s on 16 vCPUs (AMD EPYC).", "r²SCAN+rVV10 single point with density of states (9 atoms, 81 k-points, 648-point k-mesh for the density of states): 8 s on 16 vCPUs (AMD EPYC).", "r²SCAN+rVV10+SOC single point with density of states (9 atoms, 81 k-points, 648-point k-mesh for the density of states): 28 s on 16 vCPUs (AMD EPYC).", "Together these used 52 vCPU-minutes."]}}